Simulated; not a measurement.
{"formula": "Ca3Ga3Sn2O12", "space_group": "Ia-3d", "property": "relaxed structure and formation energy", "method": {"name": "r²SCAN", "program": "dft", "known_error": "On oxides and halides in our tests, it missed measured formation enthalpies by 0.07 eV per atom and volumes by 1% on average. Its competing phases and elements may have used any of our builds. Put on one zero, their energies agreed within 0.13 meV per atom in nine of ten, but about one magnetic run in fifty ended in another state."}, "notes": ["A learned potential took the relaxation's first steps, and DFT finished it. No distortion of lower symmetry was looked for, except any that an order of spins or orbitals brings, so the crystal may be unstable against one.", "The values with spin–orbit coupling rest on a further run, with no atom moved and the spins started along c. All the others leave it out.", "The hull is built from a list of measured and predicted phases of these elements, in the same method. Most of those were relaxed by a learned potential and then loosely by DFT, which in a few left the potential's cell as it was.", "The states at the Fermi level are averaged over about 0.1 eV.", "Our list of phases has no other structure of this formula, so none was compared.", "The relaxed crystal is itself among the listed phases, one from the Materials Project.", "Without a U, r²SCAN can turn an insulating oxide or halide with moments into a metal.", "r²SCAN can give a metal moments that are too large, or that the real one lacks, and can choose the wrong order."], "caution": "Some of these results are doubtful; see the notes after them.", "structure": {"cell": {"a": 12.595}, "sites": [["Ca", "24c", 0.125, 0, 0.25], ["Ga", "24d", 0.375, 0, 0.25], ["Sn", "16a", 0, 0, 0], ["O", "96h", 0.0306, 0.0534, 0.6514]], "relaxed_in": "r²SCAN", "before_relaxation": {"source": "a calculated one from the Materials Project", "space_group": "Ia-3d", "cell": {"a": 12.772}, "sites": [["Ca", "24c", 0.125, 0, 0.25], ["Ga", "24d", 0.375, 0, 0.25], ["Sn", "16a", 0, 0, 0], ["O", "96h", 0.0295, 0.0524, 0.652]]}}, "values": {"formation_energy_eV_per_atom": -2.364, "energy_above_hull_meV_per_atom": 16, "cohesive_energy_eV_per_atom": 5.13, "band_gap_eV": 0.0, "states_at_fermi_level_per_eV_per_atom": 0.55, "unenhanced_sommerfeld_coefficient_mJ_per_K2_per_mol_of_atoms": 1.31, "density_g_per_cm3": 5.05, "volume_Å3_per_atom": 12.49, "magnetic_order": "ferromagnetic", "kind_of_order_is_decided_in_this_method": false, "net_moment_μB_per_formula_unit": 1.0, "formation_energy_with_spin_orbit_eV_per_atom": -2.362, "band_gap_with_spin_orbit_eV": 0.0, "states_at_fermi_level_with_spin_orbit_per_eV_per_atom": 0.56, "dimensions_of_bonding": 3, "is_polar": false, "nearest_neighbours_Å": {"Ga–O": 1.85, "Sn–O": 2.06, "Ca–O": 2.42}, "neighbours": {"Ca": "8 O (4 at 2.42 and 4 at 2.53 Å)", "Ga": "4 O at 1.85 Å [GaO₄ tetrahedron, angles 100 to 115°]", "Sn": "6 O at 2.06 Å [SnO₆ octahedron, angles 86 to 94°]", "O": "1 Ga at 1.85 Å, 1 Sn at 2.06 Å (Ga–O–Sn 129°) and 2 Ca at 2.42 and 2.53 Å"}, "shortest_distances_of_other_pairs_Å": {"Ca–Ga": 3.15, "Ca–Sn": 3.52, "Ga–Sn": 3.52, "Ca–Ca": 3.86, "Ga–Ga": 3.86}, "lowest_mixture_of_other_formulas": [{"formula": "Ca2Ga2Sn2O9", "space_group": "Pbcn", "share_of_atoms": 0.696, "formation_energy_eV_per_atom": -2.378, "structure_is_by_analogy": true}, {"formula": "Ca3Ga4O9", "space_group": "Cmm2", "share_of_atoms": 0.229, "formation_energy_eV_per_atom": -2.57, "structure_is_from": "the Materials Project"}, {"formula": "Ca2SnO4", "space_group": "Pbam", "share_of_atoms": 0.05, "formation_energy_eV_per_atom": -2.732, "structure_is_from": "the Materials Project"}, {"formula": "O2", "space_group": "C2/m", "share_of_atoms": 0.025, "formation_energy_eV_per_atom": -0.028, "structure_is_from": "the Materials Project"}], "energy_above_that_mixture_meV_per_atom": 16}, "notes_on_the_results": {"notes": ["Through its 8 O, Ca shares edges with 4 Ca, 2 Ga and 4 Sn, and corners with 4 Ga. Through its 4 O, Ga shares edges with 2 Ca, and corners with 4 Ca and 4 Sn. Through its 6 O, Sn shares edges with 6 Ca, and corners with 6 Ga.", "The formation energy is relative to fcc Ca, α-Ga, grey Sn and O₂ molecules.", "The magnetic order is undecided, since the lowest states are too close to rank with confidence.", "Its Fermi level lies about 0.1 eV below a gap of about 3.7 eV, with 4 holes between them for every 80 atoms. A functional without exact exchange, or a high symmetry, can spread out a carrier that the real crystal traps."]}, "run_times": {"relaxation_and_ground_state": ["The learned potential PET-MAD, first guess at the structure, which DFT may not use (80 atoms): 17 s on 4 vCPUs (AMD EPYC).", "r²SCAN single point, 13 runs: from 12 s to 2.4 min (both of those: 80 atoms, 3×3×3 k-mesh, spin-polarised, light settings) on 16 vCPUs, summing to 9.6 min.", "r²SCAN relaxation (80 atoms, 4×4×4 k-mesh, spin-polarised, 5 steps): 46 s on 16 vCPUs (AMD EPYC).", "r²SCAN single point with band energies, 3 runs (80 atoms, 5×5×5 k-mesh, spin-polarised): from 66 s (bands at 2 k-points) to 3.4 min (bands at 19 k-points) on 16 vCPUs (Intel Xeon), summing to 6.4 min.", "r²SCAN single point with density of states (80 atoms, 3×3×3 k-mesh, 6×6×6 k-mesh for the density of states, spin-polarised): 57 s on 16 vCPUs (Intel Xeon).", "r²SCAN+SOC single point with density of states (80 atoms, 3×3×3 k-mesh, 6×6×6 k-mesh for the density of states): 9.7 min on 16 vCPUs (Intel Xeon).", "Together these used 7.3 vCPU-hours."]}}